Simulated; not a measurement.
{"formula": "ZrNb3Co8", "space_group": "P3m1", "property": "magnetocrystalline anisotropy and orbital moments", "method": {"name": "r²SCAN with spin–orbit coupling, in the projected form, by second variation, summed by tetrahedra, without the spins' canting", "program": "dft", "known_error": "On 20 ferromagnetic metals in our tests, given their measured structures and orders, it had the measured easy direction for 16 and the anisotropy constant within a factor of two for 10, but another order can reverse its sign. r²SCAN has no unique form for spins that can tilt. On 60 random magnets with small cells, in the DFT code but with smearing, older PAW data and coarser k-meshes, the spin–orbit part in its multicollinear form, which we trust less, differed from the projected form's by a median of 21%, and had the other sign for 6."}, "notes": ["The anisotropy is for 0 K, and includes the dipolar energy. We haven't tested the orbital moments against measurements.", "An element's sites are numbered as they come in the structure.", "The remaining notes are on the crystal's structure and ground state.", "r²SCAN puts the magnetic metals Cr, Fe and Co too low in energy beside many of their compounds, so one that has been made can seem unstable, most of all where that element is among its competing phases.", "r²SCAN can give a metal moments that are too large, or that the real one lacks, and can choose the wrong order."], "structure": {"cell": {"a": 4.823, "c": 7.889}, "sites": [["Zr", "1a", 0, 0, 0], ["Nb", "1a", 0, 0, 0.3878], ["Nb", "1b", "1/3", "2/3", 0.4889], ["Nb", "1b", "1/3", "2/3", 0.8573], ["Co", "1c", "2/3", "1/3", 0.4387], ["Co", "1c", "2/3", "1/3", 0.9411], ["Co", "3d", 0.4977, 0.5023, 0.186], ["Co", "3d", 0.8358, 0.1642, 0.6868]], "relaxed_in": "r²SCAN", "starting_structure": "a calculated one from the Alexandria database"}, "values": {"anisotropy_constant_MJ_per_m3": -0.28, "anisotropy_energy_meV_per_magnetic_atom": -0.035, "easy_plane_at_right_angles_to": "c", "direction_is_clear_of_the_k_point_error": true, "field_that_turns_it_out_of_the_plane_T": 0.8, "spin_magnetisation_T": 0.89, "orbital_moments_μB": {"spins along c": {"Zr": -0.024, "Nb1": 0.007, "Nb2": 0.005, "Nb3": -0.021, "Co1": 0.109, "Co2": 0.095, "Co3": 0.084, "Co4": 0.078}, "spins along a": {"Zr": -0.027, "Nb1": 0.008, "Nb2": 0.002, "Nb3": -0.014, "Co1": 0.086, "Co2": 0.087, "Co3": 0.091, "Co4": 0.092}}}, "ground_state": {"method": "r²SCAN", "program": "dft", "energy_above_hull_meV_per_atom": 53, "magnetic_order": "ferromagnetic"}, "notes_on_the_results": {"notes": ["Spin–orbit coupling is added to the collinear state by second variation. In r²SCAN the spin moments within atomic spheres are Zr −0.31, Nb1 0.19, Nb2 0.37, Nb3 −0.23, Co1 1.82, Co2 1.61, Co3 1.63, Co4 1.64 μB. The magnetic atoms are taken to be those of Co1, Co2, Co3 and Co4.", "The spins lie in the plane at right angles to c. Along c they cost 0.0349 meV per magnetic atom more, so K = −0.282 MJ/m³, to within about 0.057 from the k-points and how they are summed.", "In meV per magnetic atom, the energy along a less that along c is made of −0.0204 from spin–orbit coupling in second variation with smearing, −0.0142 from removing the smearing and −0.0003 from the dipolar fields between the atoms (without a sample's shape). Half the change in each element's spin–orbit energy is Zr −0.0045, Nb −0.0026, Co −0.0136. That splits what two elements cause together equally between them, and would add up to the first part if second order were exact. The shares leave out what removing the smearing adds, so they are at best a rough guide to which element causes the anisotropy.", "Orbital moments are means over a site's atoms, projected on orthogonalised (Löwdin) atomic orbitals, in second variation, and positive where parallel to the atom's spin.", "As a magnet it has no easy axis, and so no magnetic hardness.", "The dipolar part is summed over the spin density of the run without spin–orbit coupling. It leaves out each atom's field on itself, taking an atom to be all the points that lie nearest to it.", "In its projected form, r²SCAN sees the spin density only along the direction that is being tested, so a tilt of the spins away from that direction has no exchange field. Symmetry lets the spins cant when they lie along some of these directions. The projected form leaves out the energy of that canting, which can exceed the whole anisotropy, and reverse its sign.", "The finest k-mesh has 2,304 points. The directions' energies are summed on it by tetrahedra, which have no smearing but converge more slowly with the k-mesh. The density, the spin and orbital moments and the elements' shares have a Gaussian smearing of 0.1 eV. The PAW data and the cutoff, of 561 eV, are the defaults of the DFT code."]}, "run_times": {"this_property": ["r²SCAN single point (12 atoms, 288 k-points, spin-polarised): 78 s on 4 vCPUs (Intel Xeon).", "NumPy and SciPy, dipolar sum over the spin density: 7 s on 4 vCPUs (Intel Xeon).", "r²SCAN single point with force-theorem magnetic anisotropy, continued from the converged state (12 atoms, 288 k-points, 2,304-point k-mesh for the non-self-consistent bands, spin-polarised): 7.9 min on 4 vCPUs (Intel Xeon).", "Together these used 37 vCPU-minutes."]}}